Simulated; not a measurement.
{"series": "Ions by the loss of all but O2 from the peroxyl radicals XOO, in the gas", "what_changes": "the group X", "about": "These values are gathered from the members' own records, and the series may have further members that aren't given here. A pair of members is compared in the methods that have both. The methods disagree on it if two put it in opposite orders, each by more than any stated margin, and it's otherwise too close to tell if one is within that margin. Signs are counted likewise. A percentage is null where the mean size is within the margin. Agreement between methods doesn't show that they're right.", "quantities": [{"quantity": "the threshold at 0 K of dissociative attachment, with the electron on what is lost, in eV", "methods_and_checks": ["A threshold is the least energy that an electron has to bring for the parts at rest, with no barrier or resonance calculated, and a negative one means that the step gives out energy. Single points in PySCF, in a triple-zeta basis with diffuse functions (quadruple zeta for CCSD(T)), on ωB97X-D3(BJ) structures, with a shared spin–orbit shift and, unless the value is vertical, zero-point energy. A member may never have been made. Each ion has the lowest form that any start reached. Other isomers weren't searched for, and may lie lower. Thresholds of attachment aren't checked against measurements."], "members": [{"member": "e⁻ + HO2 → O2 + H⁻", "ωB97M-V": 1.29, "PBE0-D3(BJ)": 1.34, "r²SCAN-D4": 1.2, "B2GP-PLYP-D3(BJ)": 1.35, "CCSD(T)": 1.33}, {"member": "e⁻ + CH3OO → O2 + CH3⁻", "ωB97M-V": 1.3, "PBE0-D3(BJ)": 1.32, "r²SCAN-D4": 1.19, "B2GP-PLYP-D3(BJ)": 1.19, "CCSD(T)": 1.24}, {"member": "e⁻ + SiH3OO → O2 + SiH3⁻", "ωB97M-V": 0.69, "PBE0-D3(BJ)": 0.54, "r²SCAN-D4": 0.54, "B2GP-PLYP-D3(BJ)": 0.73, "CCSD(T)": 0.72}], "agreement": {"margin": 0.05, "all methods": {"on_each_member's_sign": {"agree": 3, "disagree": 0}, "on_each_pair's_order": {"agree": 2, "disagree": 0, "too_close_to_tell": 1}}, "PBE0-D3(BJ) against ωB97M-V": {"on_each_member's_sign": {"agree": 3, "disagree": 0}, "on_each_pair's_order": {"agree": 2, "disagree": 0, "too_close_to_tell": 1}, "mean_difference": -0.0267, "mean_absolute_difference_as_percent_of_the_mean_size": 6.7, "mean_absolute_difference_in_changes_between_members_as_percent_of_their_mean_size": 32.8}, "r²SCAN-D4 against ωB97M-V": {"on_each_member's_sign": {"agree": 3, "disagree": 0}, "on_each_pair's_order": {"agree": 2, "disagree": 0, "too_close_to_tell": 1}, "mean_difference": -0.117, "mean_absolute_difference_as_percent_of_the_mean_size": 10.7, "mean_absolute_difference_in_changes_between_members_as_percent_of_their_mean_size": 9.8}, "B2GP-PLYP-D3(BJ) against ωB97M-V": {"on_each_member's_sign": {"agree": 3, "disagree": 0}, "on_each_pair's_order": {"agree": 2, "disagree": 0, "too_close_to_tell": 1}, "mean_difference": -0.00333, "mean_absolute_difference_as_percent_of_the_mean_size": 6.4, "mean_absolute_difference_in_changes_between_members_as_percent_of_their_mean_size": 27.9}, "CCSD(T) against ωB97M-V": {"on_each_member's_sign": {"agree": 3, "disagree": 0}, "on_each_pair's_order": {"agree": 2, "disagree": 0, "too_close_to_tell": 1}, "mean_difference": 0.00333, "mean_absolute_difference_as_percent_of_the_mean_size": 4.0, "mean_absolute_difference_in_changes_between_members_as_percent_of_their_mean_size": 16.4}}}, {"quantity": "the threshold at 0 K of dissociative ionisation, in eV", "methods_and_checks": ["A threshold is the least energy that an electron has to bring for the parts at rest, with no barrier or resonance calculated, and a negative one means that the step gives out energy. Single points in PySCF, in a triple-zeta basis with diffuse functions (quadruple zeta for CCSD(T)), on ωB97X-D3(BJ) structures, with a shared spin–orbit shift and, unless the value is vertical, zero-point energy. A member may never have been made. Each ion has the lowest form that any start reached. Other isomers weren't searched for, and may lie lower. The check that follows covers only the members that are marked as within it. On 16 measured thresholds of dissociative ionisation (of halomethanes, three hydrides and three carbonyls), ωB97M-V is off by a mean of 0.25 eV (2.1%), which passes the limit of 3% that was set beforehand, as do its trends."], "members": [{"member": "e⁻ + HO2 → O2⁺ + H + 2 e⁻", "ωB97M-V": 14.29, "PBE0-D3(BJ)": 14.31, "r²SCAN-D4": 14.33, "B2GP-PLYP-D3(BJ)": 14.04, "CCSD(T)": 14.08}, {"member": "e⁻ + CH3OO → O2⁺ + CH3 + 2 e⁻", "ωB97M-V": 13.59, "PBE0-D3(BJ)": 13.63, "r²SCAN-D4": 13.52, "B2GP-PLYP-D3(BJ)": 13.33, "CCSD(T)": 13.32}, {"member": "e⁻ + SiH3OO → O2⁺ + SiH3 + 2 e⁻", "ωB97M-V": 14.37, "PBE0-D3(BJ)": 14.25, "r²SCAN-D4": 14.27, "B2GP-PLYP-D3(BJ)": 14.16, "CCSD(T)": 14.13}], "agreement": {"margin": 0.05, "all methods": {"on_each_member's_sign": {"agree": 3, "disagree": 0}, "on_each_pair's_order": {"agree": 2, "disagree": 1}}, "PBE0-D3(BJ) against ωB97M-V": {"on_each_member's_sign": {"agree": 3, "disagree": 0}, "on_each_pair's_order": {"agree": 2, "disagree": 1}, "mean_difference": -0.02, "mean_absolute_difference_as_percent_of_the_mean_size": 0.4, "mean_absolute_difference_in_changes_between_members_as_percent_of_their_mean_size": 20.5}, "r²SCAN-D4 against ωB97M-V": {"on_each_member's_sign": {"agree": 3, "disagree": 0}, "on_each_pair's_order": {"agree": 2, "disagree": 1}, "mean_difference": -0.0433, "mean_absolute_difference_as_percent_of_the_mean_size": 0.5, "mean_absolute_difference_in_changes_between_members_as_percent_of_their_mean_size": 17.9}, "B2GP-PLYP-D3(BJ) against ωB97M-V": {"on_each_member's_sign": {"agree": 3, "disagree": 0}, "on_each_pair's_order": {"agree": 3, "disagree": 0}, "mean_difference": -0.24, "mean_absolute_difference_as_percent_of_the_mean_size": 1.7, "mean_absolute_difference_in_changes_between_members_as_percent_of_their_mean_size": 6.4}, "CCSD(T) against ωB97M-V": {"on_each_member's_sign": {"agree": 3, "disagree": 0}, "on_each_pair's_order": {"agree": 2, "disagree": 0, "too_close_to_tell": 1}, "mean_difference": -0.24, "mean_absolute_difference_as_percent_of_the_mean_size": 1.7, "mean_absolute_difference_in_changes_between_members_as_percent_of_their_mean_size": 7.7}}}, {"quantity": "the threshold at 0 K of dissociative attachment, with the electron on what remains, in eV", "methods_and_checks": ["A threshold is the least energy that an electron has to bring for the parts at rest, with no barrier or resonance calculated, and a negative one means that the step gives out energy. Single points in PySCF, in a triple-zeta basis with diffuse functions (quadruple zeta for CCSD(T)), on ωB97X-D3(BJ) structures, with a shared spin–orbit shift and, unless the value is vertical, zero-point energy. A member may never have been made. Each ion has the lowest form that any start reached. Other isomers weren't searched for, and may lie lower. Thresholds of attachment aren't checked against measurements."], "members": [{"member": "e⁻ + HO2 → O2⁻ + H", "ωB97M-V": 1.66, "PBE0-D3(BJ)": 1.67, "r²SCAN-D4": 1.66, "B2GP-PLYP-D3(BJ)": 1.53, "CCSD(T)": 1.65}, {"member": "e⁻ + CH3OO → O2⁻ + CH3", "ωB97M-V": 0.96, "PBE0-D3(BJ)": 0.99, "r²SCAN-D4": 0.84, "B2GP-PLYP-D3(BJ)": 0.81, "CCSD(T)": 0.9}, {"member": "e⁻ + SiH3OO → O2⁻ + SiH3", "ωB97M-V": 1.74, "PBE0-D3(BJ)": 1.6, "r²SCAN-D4": 1.6, "B2GP-PLYP-D3(BJ)": 1.64, "CCSD(T)": 1.7}], "agreement": {"margin": 0.05, "all methods": {"on_each_member's_sign": {"agree": 3, "disagree": 0}, "on_each_pair's_order": {"agree": 2, "disagree": 1}}, "PBE0-D3(BJ) against ωB97M-V": {"on_each_member's_sign": {"agree": 3, "disagree": 0}, "on_each_pair's_order": {"agree": 2, "disagree": 1}, "mean_difference": -0.0333, "mean_absolute_difference_as_percent_of_the_mean_size": 4.1, "mean_absolute_difference_in_changes_between_members_as_percent_of_their_mean_size": 21.8}, "r²SCAN-D4 against ωB97M-V": {"on_each_member's_sign": {"agree": 3, "disagree": 0}, "on_each_pair's_order": {"agree": 2, "disagree": 1}, "mean_difference": -0.0867, "mean_absolute_difference_as_percent_of_the_mean_size": 6.0, "mean_absolute_difference_in_changes_between_members_as_percent_of_their_mean_size": 17.9}, "B2GP-PLYP-D3(BJ) against ωB97M-V": {"on_each_member's_sign": {"agree": 3, "disagree": 0}, "on_each_pair's_order": {"agree": 3, "disagree": 0}, "mean_difference": -0.127, "mean_absolute_difference_as_percent_of_the_mean_size": 8.7, "mean_absolute_difference_in_changes_between_members_as_percent_of_their_mean_size": 6.4}, "CCSD(T) against ωB97M-V": {"on_each_member's_sign": {"agree": 3, "disagree": 0}, "on_each_pair's_order": {"agree": 2, "disagree": 0, "too_close_to_tell": 1}, "mean_difference": -0.0367, "mean_absolute_difference_as_percent_of_the_mean_size": 2.5, "mean_absolute_difference_in_changes_between_members_as_percent_of_their_mean_size": 6.4}}}]}